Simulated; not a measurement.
{"formula": "ScAsS3", "space_group": "Pnma", "property": "Seebeck coefficient against doping and temperature", "of": {"carriers": "electrons"}, "method": {"name": "Boltzmann equation at a constant relaxation time, on r²SCAN's bands with spin–orbit coupling and without rVV10", "program": "The DFT code and BoltzTraP2 26.3.1", "known_error": "In our only tests with gaps over 1 eV in r²SCAN, on three oxides and TiCoSb, whose gaps reach 2.2 eV, it fell short of all 14 measured coefficients, typically by a third. Our checks add no k-points between the lines that a note describes, so a value can occasionally be off by several times what they show, above all where many bands cross near an edge, as in a supercell."}, "notes": ["Each mass is that of one parabolic band with as many electrons and the same conductivity or Seebeck coefficient. Those are of the electrons alone, and count the undoped crystal's own among them.", "While one sign of carrier conducts, the coefficient depends on how the relaxation time changes with energy, and not on its length. The second set of values has scattering in proportion to the density of states, which in doped crystals missed measurements by more, nearly always falling short, and sometimes had the wrong sign.", "The highest power factor is sought among the dopings of 10¹⁷ to 10²¹ per cm³ that give the coefficient the carriers' own sign, and leave the Fermi level within 0.5 eV of the gap.", "Doping only moves the Fermi level in the static crystal's bands, which is crude at 10²¹ per cm³. Phonon drag and polarons are left out, and whether the crystal can be so doped or so heated isn't calculated."], "caution": "Some of these results are doubtful; see the notes after them.", "values": {"net_doping_per_cm3": [1e+18, 1e+19, 1e+20, 1e+21], "seebeck_coefficient_microvolt_per_K": {"300 K": [-600, -402, -208, -17], "600 K": [-648, -449, -249, -37], "900 K": [-593, -468, -269, -54]}, "seebeck_coefficient_with_scattering_by_density_of_states_microvolt_per_K": {"300 K": [-580, -384, -211, -33], "600 K": [-673, -475, -279, -61], "900 K": [-656, -501, -302, -79]}, "seebeck_coefficient_by_axis_microvolt_per_K": {"a": {"300 K": [-530, -331, -130, 20], "600 K": [-566, -369, -166, 33], "900 K": [439, -342, -186, 22]}, "b": {"300 K": [-602, -404, -210, -18], "600 K": [-649, -451, -250, -37], "900 K": [-616, -470, -270, -54]}, "c": {"300 K": [-514, -316, -118, 13], "600 K": [-561, -363, -162, 21], "900 K": [95, -370, -186, 8]}}, "conductivity_over_relaxation_time_1e18_per_ohm_m_s": {"300 K": [0.052, 0.52, 5.2, 47], "600 K": [0.051, 0.51, 5.0, 46], "900 K": [0.06, 0.49, 4.9, 45]}, "conductivity_over_relaxation_time_by_axis_1e18_per_ohm_m_s": {"a": {"300 K": [0.0017, 0.016, 0.13, 0.13], "600 K": [0.00087, 0.0085, 0.074, 0.13], "900 K": [0.0024, 0.0059, 0.051, 0.13]}, "b": {"300 K": [0.15, 1.5, 15, 140], "600 K": [0.15, 1.5, 15, 140], "900 K": [0.17, 1.5, 15, 130]}, "c": {"300 K": [0.0031, 0.03, 0.23, 0.23], "600 K": [0.0015, 0.015, 0.12, 0.24], "900 K": [0.0022, 0.0099, 0.086, 0.24]}}, "undoped_seebeck_coefficient_microvolt_per_K": {"600 K": -489, "900 K": -380}, "undoped_seebeck_coefficient_with_scattering_by_density_of_states_microvolt_per_K": {"600 K": -650, "900 K": -571}, "undoped_seebeck_coefficient_by_axis_microvolt_per_K": {"a": {"600 K": 940, "900 K": 670}, "b": {"600 K": -707, "900 K": -491}, "c": {"600 K": 777, "900 K": 547}}, "undoped_conductivity_over_relaxation_time_1e18_per_ohm_m_s": {"600 K": 0.00057, "900 K": 0.028}, "undoped_conductivity_over_relaxation_time_by_axis_1e18_per_ohm_m_s": {"a": {"600 K": 0.00014, "900 K": 0.005}, "b": {"600 K": 0.0015, "900 K": 0.075}, "c": {"600 K": 9.7e-05, "900 K": 0.0033}}, "undoped_carriers_of_each_sign_per_cm3": {"600 K": 8200000000000000.0, "900 K": 4.3e+17}, "fermi_level_above_the_conduction_band_bottom_eV": {"300 K": [-0.11, -0.05, 0.01, 0.23], "600 K": [-0.28, -0.16, -0.03, 0.24], "900 K": [-0.44, -0.27, -0.08, 0.25]}, "conductivity_mass_in_electron_masses": {"300 K": [0.54, 0.54, 0.54, 0.6], "600 K": [0.56, 0.56, 0.56, 0.61], "900 K": [0.57, 0.57, 0.58, 0.63]}, "seebeck_mass_in_electron_masses": {"300 K": [2.3, 2.3, 2.2, 0.58], "600 K": [1.7, 1.6, 1.6, 0.62], "900 K": [1.3, 1.3, 1.2, 0.61]}, "highest_power_factor_over_relaxation_time_1e10_W_per_m_K2_s": {"300 K": 23, "600 K": 35, "900 K": 42}, "doping_at_that_power_factor_per_cm3": {"300 K": 2e+20, "600 K": 2e+20, "900 K": 3e+20}, "seebeck_coefficient_at_that_power_factor_microvolt_per_K": {"300 K": -169, "600 K": -184, "900 K": -186}, "gap_of_these_bands_eV": 1.05}, "structure": {"cell": {"a": 9.532, "b": 3.614, "c": 12.889}, "sites": [["Sc", "4c", 0.1503, 0.25, 0.0364], ["As", "4c", 0.0607, 0.25, 0.639], ["S", "4c", 0.1624, 0.25, 0.478], ["S", "4c", 0.304, 0.25, 0.2062], ["S", "4c", 0.4926, 0.25, 0.6183]], "relaxed_in": "r²SCAN+rVV10", "starting_structure": "a calculated one from the Alexandria database"}, "ground_state": {"method": "r²SCAN+rVV10", "program": "dft", "energy_above_hull_meV_per_atom": 48, "magnetic_order": "none"}, "notes_on_the_results": {"notes": ["The undoped crystal's own electrons and holes change the coefficient by 10 μV/K or more up to 10¹⁸ per cm³ at 900 K, and the second set's often at heavier doping and lower temperature too. Those values hang on the gap, and on giving electrons and holes the same relaxation time. r²SCAN usually makes a gap too narrow. HSE06 gives these bands a gap of 1.58 eV.", "The bands have a gap of 1.05 eV, against a gap of 1.06 eV without spin–orbit coupling.", "The sums count the calculated bands' states within 1.2 eV of the band edges, with BoltzTraP2's limit on the Fermi function's argument (fd._FD_XMAX) set to 60. For the second set, our script finds the mean squared velocity at each energy in bins of 0.005 meV, on up to eight randomly shifted k-meshes.", "BoltzTraP2 interpolated the bands from 733 k-points that symmetry leaves distinct, and misses further points near the edges by about 1 meV. The crystal's lattice planes lie up to 12.9 Å apart, so each k-point near a band edge was put on a line of 16 across the zone, at right angles to those planes. As a check, the sums were repeated with lines of half as many, and with a Fourier series that is smoother from one line to the next, each time with other random shifts. That changes the given tables of Seebeck coefficients and conductivities by 4% or less, with a coefficient's size taken as at least 86 μV/K and at most 500.", "The undoped values hang on the gap, and the coefficient above all on the assumption that electrons and holes have the same relaxation time. At 600 K they hold only for a perfect crystal, since a real one's defects can outnumber so few carriers. At 300 K so few carriers cross the gap that they aren't given.", "The values without an axis are for grains of all orientations side by side. It can conduct under 5% as well along a and along c as it does at best, so the coefficient there is of little use, and a few carriers of the other sign can set it.", "The remaining notes are on the crystal's structure and ground state.", "At its size, the gap in r²SCAN+rVV10 is typically 20 to 40% too narrow, by our tests, and can be under half the real one."]}, "run_times": {"this_property": ["r²SCAN single point, 2 runs (20 atoms): 14 s (20 k-points) and 29 s (84 k-points) on 4 vCPUs (AMD EPYC).", "r²SCAN single point with band energies (20 atoms, 20 k-points, bands at 66 k-points): 11 s on 16 vCPUs (AMD EPYC).", "r²SCAN single point with band energies, 4 runs (20 atoms, 20 k-points): from 13 s (bands at 5 k-points) to 19 s (bands at 14 k-points) on 4 vCPUs (AMD EPYC), summing to 66 s.", "r²SCAN+SOC single point with band energies, 5 runs (20 atoms, 20 k-points): from 23 s (bands at 24 k-points) to 80 s (bands at 113 k-points) on 16 vCPUs (AMD EPYC), summing to 4.8 min.", "r²SCAN+SOC single point with band energies, 2 runs (20 atoms, 20 k-points): 3.2 min (bands at 175 k-points) and 4.7 min (bands at 176 k-points) on 16 vCPUs (Intel Xeon).", "BoltzTraP2, band interpolation and Boltzmann transport, 3 runs (20 atoms, 15 bands): from 19 s (733 irreducible k-points) to 21 s (549 irreducible k-points) on 4 vCPUs (AMD EPYC), summing to 61 s.", "Together these used 3.6 vCPU-hours."]}}